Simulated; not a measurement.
{"formula": "CuSn(BO3)2", "space_group": "P-1", "property": "effective masses", "method": {"name": "r²SCAN without spin–orbit coupling or phonons, as the bare bands' conductivity masses, averaged over each edge's carriers at 300 K", "program": "The DFT code and BoltzTraP2 26.3.1"}, "notes": ["A carrier's mass is the harmonic mean over directions.", "The distance to the next band is the least at one k-point, among the states within 0.1 eV of the edge.", "The moments are held in their order, which a real crystal may have lost at 300 K. Another order, even of nearly the same energy, can halve or double a heavy mass.", "Values are capped at 50 mₑ. A heavier mass is only rough, and the interpolation's noise can make it far too light.", "The magnetic cell is 4 times as large as the crystal's primitive cell. That folds the bands, so the next band can be the same one, brought from another wavevector.", "The remaining notes are on the crystal's structure and ground state.", "r²SCAN can choose the wrong magnetic order, or give one to a crystal that really has none."], "caution": "Some of these results are doubtful; see the notes after them.", "structure": {"cell": {"a": 4.659, "b": 4.695, "c": 5.507, "alpha": 88.97, "beta": 67.45, "gamma": 62.45}, "sites": [["Cu", "1a", 0, 0, 0], ["Sn", "1g", 0, 0.5, 0.5], ["B", "2i", 0.4773, 0.776, 0.2542], ["O", "2i", 0.1989, 0.0621, 0.246], ["O", "2i", 0.2225, 0.2276, 0.7488], ["O", "2i", 0.459, 0.4952, 0.2687]], "relaxed_in": "r²SCAN", "starting_structure": "a calculated one from the Open Quantum Materials Database"}, "values": {"electron_mass_mₑ": 29, "electron_masses_by_direction_mₑ": {"at 2° from [01−1]": 18, "at 13° from [111]": 23, "at 22° from [1−1−1]": "over 50"}, "electron_density_of_states_mass_mₑ": 18, "effective_density_of_conduction_states_at_300_K_per_cm3": 2e+21, "distance_to_the_next_conduction_band_of_its_spin_eV": 0.0, "hole_mass_mₑ": 17, "hole_masses_by_direction_mₑ": {"at 6° from b": 9.1, "at 22° from a": 20, "at 4° from the normal to the ab plane": 48}, "hole_density_of_states_mass_mₑ": 18, "effective_density_of_valence_states_at_300_K_per_cm3": 1.9e+21, "distance_to_the_next_valence_band_of_its_spin_eV": 0.0}, "ground_state": {"method": "r²SCAN", "program": "dft", "energy_above_hull_meV_per_atom": 47, "magnetic_order": "antiferromagnetic", "kind_of_order_is_decided_in_this_method": false}, "notes_on_the_results": {"notes": ["Electrons: 18.4 mₑ at 2° from [01−1], 22.6 at 13° from [111] and 200 at 22° from [1−1−1], with a harmonic mean of 29.0. Their density-of-states mass, with all bands and valleys, is 18.4 mₑ. At the edge's own wavevector, the next band of its spin lies 0.11 eV higher. Among the states within 0.1 eV of the edge, that vertical distance falls to zero.", "HSE06 puts a band edge in another valley, so the masses may differ from these.", "The gap of these bands, 1.40 eV, is well under HSE06's, 4.06, but HSE06 can overstate the gaps of such compounds, so either may be the nearer.", "The remaining notes are on the crystal's structure and ground state.", "The crystal's relaxation began in space group R-3 with 10 atoms in the primitive cell, and didn't keep that symmetry.", "The magnetic order is undecided, since the lowest states are too close to rank with confidence.", "Without a U, the gap in r²SCAN of a compound with moments on an open d shell can be several times too narrow."], "on_the_method": {"known_error": "We have no test on magnets or on bands as narrow as its electrons' and holes', whose masses depend strongly on the functional, and whose real carriers often hop as small polarons."}}, "run_times": {"this_property": ["r²SCAN single point with band energies, 5 runs (40 atoms, 128 k-points, spin-polarised): from 76 s (bands at 2 k-points) to 3.8 min (bands at 320 k-points) on 16 vCPUs (AMD EPYC), summing to 13 min.", "BoltzTraP2, band interpolation and Boltzmann transport (40 atoms, 10 bands, 338 irreducible k-points): 4 s on 4 vCPUs (AMD EPYC).", "Together these used 3.4 vCPU-hours."]}}